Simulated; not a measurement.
{"formula": "SrNi2As2", "space_group": "I4/mmm", "property": "surface energy and work function", "of": {"face": "(1 0 3)", "termination": "Ni, with As at 0.51 Å beneath it as cut"}, "method": {"name": "r²SCAN on a slab", "program": "dft", "known_error": "In our r²SCAN tests, work functions were 0.2 eV too low on average and up to 0.7 (37 faces of 16 crystals), and five elements' mean surface energies within 21% of measurement; compounds' are untested."}, "notes": ["The slab has no spin, so any moment that Ni would take up at the face is left out.", "The surface stress is rough: in our test on one face of a metal, it went from 0.8 to 1.9 N/m with the mesh and the thickness.", "The cut breaks 11.9 Sr–As (3.30 Å), 6.0 Ni–As (2.34 Å) and 6.0 Ni–Ni (2.89 Å) bonds per nm², for the two new faces together.", "The slab is bare and stoichiometric. A learned potential (PET-OMat) chose its cut and starting positions, from which r²SCAN relaxed it. A reconstruction may have been missed, and no other thickness was tried."], "structure": {"cell": {"a": 4.082, "c": 10.959}, "sites": [["Sr", "2a", 0, 0, 0], ["Ni", "4d", 0, 0.5, 0.25], ["As", "4e", 0, 0, 0.3543]], "relaxed_in": "r²SCAN", "starting_structure": "a calculated one from the Materials Project", "slab": {"atoms": 30, "thickness_A": 16.3, "surface_cell": {"a": 4.08, "b": 8.47, "gamma": 103.9}}}, "values": {"surface_energy_J_per_m2": 0.61, "work_function_eV": 3.77, "tensile_surface_stress_averaged_over_directions_N_per_m": 0.8, "outer_atoms_move_out_from_slab_middle_A": {"Ni": -0.53}}, "ground_state": {"method": "r²SCAN", "program": "dft", "energy_above_hull_meV_per_atom": 0, "magnetic_order": "none"}, "run_times": {"this_property": ["The learned potential PET-OMat, first guess at the structure, which DFT may not use (5 atoms): 8 s on 4 vCPUs (Intel Xeon).", "The learned potential PET-OMat, screening and relaxations of candidate slabs, 3 runs (at most 112 atoms): from 39 s (1 face) to 2.0 min (12 faces) on 16 vCPUs, summing to 3.4 min.", "r²SCAN relaxation in a fixed cell, 4 runs (cell with vacuum): from 33 s (20 atoms, 81 k-points, 5 steps) to 79 s (30 atoms, 45 k-points, 5 steps) on 16 vCPUs (AMD EPYC), summing to 3.9 min.", "r²SCAN single point, 5 runs: from 30 s (10 atoms, 1,176 k-points) to 99 s (30 atoms, 98 k-points, cell with vacuum) on 16 vCPUs (AMD EPYC), summing to 5.2 min.", "r²SCAN single point, 2 runs (5 atoms): 59 s (3,332 k-points) and 78 s (2,352 k-points) on 4 vCPUs (AMD EPYC).", "Together these used 3.5 vCPU-hours.", "These runs were for 4 cuts of its faces together."]}}